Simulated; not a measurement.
{"formula": "Ti4NbCo5", "space_group": "P4/mmm", "property": "Bader charges", "method": {"name": "r²SCAN, with Bader's analysis of the density", "program": "our DFT code", "known_error": "In our tests on over 100 crystals, our DFT code's and VASP's mean charges of an element differed by 0.01 e in the median, and by about 0.3 e at most, in perchlorates, where our DFT code's match a calculation with all the electrons."}, "notes": ["Sites are numbered by element in the order of the structure's list, and are given only where an element's atoms differ by 0.05 e or more.", "A Bader charge is not an oxidation state: in a salt it's usually smaller, and in an alloy it also counts how the atoms share the space.", "Our own script averages the atoms' charges, and gives any maximum of the density on a bond between two like atoms of a non-metal or metalloid to those atoms.", "Electrons between the atoms, as in an electride, count as an atom's unless the density has a maximum there.", "The remaining notes are on the crystal's structure and ground state.", "r²SCAN puts the magnetic metals Cr, Fe and Co too low in energy beside many of their compounds, so one that has been made can seem unstable, most of all where that element is among its competing phases.", "r²SCAN can give a metal moments that are too large, or that the real one lacks, and can choose the wrong order."], "values": {"mean_charges_e": {"Ti": 1.32, "Nb": 0.78, "Co": -1.22}, "charges_of_unlike_sites_e": {"Co1": -1.31, "Co2": -1.06, "Co3": -1.32}, "mean_basin_volumes_Å3": {"Ti": 9.9, "Nb": 14.7, "Co": 16.4}}, "structure": {"cell": {"a": 3.005, "c": 15.066}, "sites": [["Ti", "2g", 0, 0, 0.203], ["Ti", "2g", 0, 0, 0.401], ["Nb", "1a", 0, 0, 0], ["Co", "1d", 0.5, 0.5, 0.5], ["Co", "2h", 0.5, 0.5, 0.1074], ["Co", "2h", 0.5, 0.5, 0.3026]], "relaxed_in": "r²SCAN", "starting_structure": "a calculated one from the Alexandria database"}, "ground_state": {"method": "r²SCAN", "program": "our DFT code", "energy_above_hull_meV_per_atom": 3, "magnetic_order": "ferromagnetic"}, "run_times": {"this_property": ["Our DFT code, r²SCAN single point with Bader charges (10 atoms, 768 k-points, spin-polarised): 34 s on 16 vCPUs (AMD EPYC)."]}}